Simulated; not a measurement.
{"formula": "NaCuSnS3", "space_group": "P2_1/m", "property": "Mössbauer parameters", "of": {"nucleus": "119Sn"}, "method": {"name": "r²SCAN", "program": "dft", "known_error": "In our tests its isomer shifts missed 27 measured ones by 0.12 mm/s on average, and its splittings were typically a quarter off, and too large for tin(II)."}, "notes": ["The parameters are for atoms at rest. Velocities are for the γ ray of 23.87 keV. The splitting has the sign of eQVzz, for the excited level's tabulated quadrupole moment Q of −132 mb (Stone, IAEA, INDC(NDS)-0833, 2021).", "The isomer shift is against CaSnO₃ or SnO₂, from the density at the nucleus by a straight line that is fitted to the measured shifts of 27 sites. How well it ranks similar crystals hasn't been tested.", "Spin–orbit coupling is left out, which can move the gradients at and beside Sn. In our tests it moved some heavy elements' by next to nothing, and Bi's in Bi₂Se₃ by over half.", "Where the asymmetry is near 1, the signs and Vzz's axis say little.", "The remaining notes are on the crystal's structure and ground state.", "r²SCAN puts Cu's and Ag's filled d levels too high, so such a compound's gap is typically 0.6 to 1.1 eV too narrow, and can close."], "structure": {"cell": {"a": 7.217, "b": 3.809, "c": 9.841, "beta": 107.71}, "sites": [["Na", "2e", 0.165, 0.25, 0.1901], ["Cu", "2e", 0.903, 0.25, 0.4381], ["Sn", "2e", 0.3612, 0.25, 0.8263], ["S", "2e", 0.0065, 0.25, 0.681], ["S", "2e", 0.5704, 0.25, 0.325], ["S", "2e", 0.7119, 0.25, 1.0007]], "relaxed_in": "r²SCAN", "starting_structure": "a calculated one from the Alexandria database"}, "values": {"sites": {"Sn": {"isomer_shift_mm_per_s": 1.43, "quadrupole_splitting_mm_per_s": -0.43, "Vzz_1e21_V_per_m2": 4.57, "asymmetry": 0.92, "Vzz_axis": "at 84° to its shortest bond (to S)"}}}, "ground_state": {"method": "r²SCAN", "program": "dft", "energy_above_hull_meV_per_atom": 49, "magnetic_order": "none"}, "notes_on_the_results": {"notes": ["By Löwdin's projections, Sn's valence shell holds 1.24 s and 1.94 p electrons, of which the p orbital along the axis of Vzz holds 0.63 electrons, and the two across it 0.66 each on average. These counts move charge from anions to cations, so they compare only between sites with like neighbours, and to about 0.03 electron. In our tests an imbalance of under 0.2 electron followed the gradient poorly. In a few test crystals an s electron was worth about +3.6 mm/s of shift, and a p electron −0.4."]}, "run_times": {"this_property": ["r²SCAN single point with electric field gradients (12 atoms, 140 k-points): 24 s on 4 vCPUs (Intel Xeon).", "r²SCAN single point (12 atoms, 140 k-points): 30 s on 4 vCPUs (Intel Xeon).", "Together these used 3.6 vCPU-minutes."]}}